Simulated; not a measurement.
{"material": "amorphous N₃₁H₂₆Si₂₃C₂₀ at 2.621 g/cm³", "nominal_atomic_percent": {"C": 20.0, "H": 26.0, "N": 31.0, "Si": 23.0}, "how_its_cells_were_made": "Learned potentials (NEPs) cooled 6 melts of about 122 atoms (starting temperature 4000 K) at 8.8 to 35 K/ps, at the stated density. Of several coolings of each, the amorphous one of lowest energy was annealed by the learned potential PET-MAD. The amorphous ones were 6 from NEP89. VASP, in r²SCAN+rVV10 without spin, then relaxed each glass's atoms at 0 K. Springs hindered gas molecules from forming while it was hot. The density is an input. So fast a quench leaves far more dangling bonds than a real film has, and the composition may really crystallise or unmix.", "remarks": ["Some of these results are doubtful; see the notes after them."], "cells": 6, "density": {"method": "It's an input.", "g_per_cm3": 2.62}, "pressure": {"method": "The static pressure at that density, in r²SCAN+rVV10 by our DFT code.", "known_error": "It was within 1.5 GPa of VASP's in 19 films. It depends on the quench, and isn't a prediction of a deposited film's stress.", "gpa": 3.9}, "thermal_conductivity": {"method": "Calculated by the harmonic theory of Allen and Feldman, in r²SCAN+rVV10 without spin, by our plane-wave PAW DFT code. That relaxed each cell's atoms again at its volume, to 0.003 eV/Å, and found its force constants by perturbation theory, at 500 eV and the k-point (¼, ¼, ¼). They were interpolated to 4×4×4 wavevectors, with the long-ranged forces of the Born charges. Those forces are left out in cells 4, 5 and 6, where the filled and empty levels at that k-point, which may be a defect's, lie within 0.5 eV, and the levels there are smeared by 0.05 eV. A mode's diffusivity sums its couplings to the others by the heat flux, and we gave that sum's delta function a Gaussian's standard deviation of 1.9 to 2.1 meV, which is four spacings of the lower half of the modes. The modes have Bose–Einstein statistics, and the structure is frozen at every temperature. Anharmonicity, the long free paths of sound waves, any electrons' heat and a film's interfaces are left out.", "known_error": "It failed its check, and can read far too low. For 17 films of silicon nitride, silicon and carbon at room temperature, it gave a median 0.7 of the measured value, and 0.4 to 1.0 for eight in ten. It told them apart no better than one constant does. Hydrogenated silicon came out at a third of the measured value, and a bulk diamond-like carbon at under a tenth. Three carbon films read 0.8 to 1.5 at room temperature, and 0.4 to 0.9 at 100 K.", "numerical_tests": "In tests on ten networks' cells, more k-points moved the value at 300 K by 1% or less, and the Born charges' forces by up to 3%. Twice the atoms raised silicon's by 11%. VASP's force constants, with our own sum, agreed within about 1% in one cell.", "cautions": ["Some of these results are doubtful; see the notes after them."], "at_300_k_w_per_m_k": 1.18, "its_standard_error_over_the_cells": 0.02, "by_cell_at_300_k_w_per_m_k": {"1": 1.19, "2": 1.09, "3": 1.27, "4": 1.19, "5": 1.17, "6": 1.16}, "thermal_diffusivity_at_300_k_mm2_per_s": 0.558, "by_temperature_w_per_m_k": {"100 K": 0.442, "150 K": 0.71, "200 K": 0.915, "250 K": 1.07, "300 K": 1.18, "400 K": 1.32, "500 K": 1.41, "600 K": 1.47}, "notes_on_the_results": {"cautions": ["In every cell, halving or doubling the Gaussian changes the value at 100 K by 12 to 17%."]}}, "minimum_thermal_conductivity": {"method": "Cahill and Pohl's formula, for comparison, with the speeds of sound from Voigt's averages of VASP's r²SCAN+rVV10 elastic constants. For those a learned potential proposed how the ions follow a strain.", "known_error": "For 17 films, the value at 300 K was a median 0.75 of the measured one, and 0.55 to 1.5 for eight in ten. It told them apart no better than one constant does.", "longitudinal_and_transverse_speeds_km_per_s": [9.8, 5.55], "at_300_k_w_per_m_k": 1.7, "at_high_temperature_w_per_m_k": 2.8}, "thermodynamics": {"method": "Our harmonic sums over the same r²SCAN+rVV10 modes of our DFT code, at constant volume.", "known_error": "They weren't checked against measurements. They leave out anharmonicity, expansion, the glass transition and the configurational entropy.", "heat_capacity_j_per_g_k": {"100 K": 0.188, "150 K": 0.357, "200 K": 0.52, "250 K": 0.67, "300 K": 0.805, "400 K": 1.03, "500 K": 1.19, "600 K": 1.3}, "vibrational_entropy_at_300_k_j_per_k_and_mole_of_atoms": 7.9, "zero_point_energy_mev_per_atom": 172.0}, "vibrations": {"method": "Our sums over the same harmonic r²SCAN+rVV10 modes and Allen–Feldman diffusivities of our DFT code, with the cells pooled. A participation ratio is 1 where all atoms share a mode's energy equally.", "known_error": "They weren't checked against measurements. In four cells of various glasses, VASP's wavenumbers agreed within about 5 cm⁻¹ (root mean square). So small a cell describes the lowest band poorly, and overstates a localised mode's participation ratio.", "columns": ["per cent of the modes", "their mean diffusivity in mm²/s", "per cent of the conductivity at 300 K", "their mean participation ratio at Γ", "per cent of the infrared intensity at Γ, by the Born charges of cells 1, 2 and 3"], "by_wavenumber_per_cm": {"0 to 200": [6.4, 1.12, 28.3, 0.36, 0.4], "200 to 400": [18.5, 0.678, 43.5, 0.4, 3.0], "400 to 600": [15.6, 0.465, 19.5, 0.35, 10.5], "600 to 800": [13.1, 0.228, 5.5, 0.25, 16.3], "800 to 1000": [16.0, 0.153, 2.6, 0.2, 42.0], "1000 to 1200": [9.9, 0.081, 0.5, 0.11, 12.3], "1200 to 1400": [6.9, 0.023, 0.1, 0.06, 4.0], "1400 to 1600": [4.2, 0.013, 0.0, 0.04, 3.0], "1600 to 1800": [0.6, 0.004, 0.0, 0.03, 0.6], "1800 to 2000": [0.1, 0.001, 0.0, 0.02, 0.2], "2200 to 2400": [0.1, 0.0, 0.0, 0.01, 0.2], "2800 to 3000": [1.2, 0.001, 0.0, 0.01, 1.8], "3000 to 3200": [4.9, 0.002, 0.0, 0.02, 2.6], "3200 to 3400": [1.4, 0.001, 0.0, 0.01, 1.0], "3400 to 3600": [1.0, 0.001, 0.0, 0.01, 1.9], "3600 to 3800": [0.2, 0.0, 0.0, 0.01, 0.0]}}, "dielectric_response": {"method": "Perturbation theory in r²SCAN+rVV10 by our DFT code, on a shifted 2×2×2 mesh, with the ions' part from the harmonic modes at Γ. One soft mode can dominate that part in a cell, so these are medians over cells 1, 2 and 3.", "known_error": "These weren't checked against measurements, and defect levels in a quenched cell's gap can inflate them. In 16 cells the electronic constant was a median 7% above that of a method in VASP, and the static one 11%.", "electronic_dielectric_constant": 4.37, "static_dielectric_constant": 7.8, "mean_born_charges_e": {"C": -0.2, "H": 0.11, "N": -2.37, "Si": 3.23}}, "notes_on_the_results": {"remarks": ["The cells together hold free molecules, which a real film might lose: 1 CH4."]}, "run_times": ["r²SCAN+rVV10 relaxation, perturbation theory with a field and Allen–Feldman sums in our DFT code, 3 runs (120 to 123 atoms): 709 to 740 s each on 16 vCPUs (AMD EPYC).", "r²SCAN+rVV10 relaxation, perturbation theory and Allen–Feldman sums in our DFT code, 3 runs (120 to 123 atoms): 518 to 652 s each on 16 vCPUs (AMD EPYC)."]}